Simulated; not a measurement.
{"formula": "Cs3K2NaI6", "space_group": "C2/m", "property": "orbital make-up of the electronic states", "method": {"name": "r²SCAN+rVV10, with Löwdin's projections of the states", "program": "our DFT code", "known_error": "In our tests on 61 crystals, our DFT code and VASP agreed within 0.05 eV on a centre and 1 point on a share nine times in ten, but another choice of orbitals often changes a share by 10 to 60% of itself, and typically moves a centre by 0.1 eV, or by 0.3 for an early metal's d and 0.7 for a metal's p."}, "notes": ["Our DFT code projects the states on free atoms' orbitals, made orthogonal by Löwdin's method, and our own script averages over energy, so counts and shares are approximate.", "A shell's centre is the mean energy of the middle 80% of its filled states, over all its element's atoms, and its marks are the means around their 10% and 90% points. Its count includes its share of the bonds, so a formally empty shell has one too.", "Energies are from the valence-band top, and states are counted down to −17 eV. A shell may have gaps between its marks, so its centre is a mean and needn't be a level. Weight in a distant band can pull a mark far out, and the centre too.", "The shares of the highest filled and the lowest empty state are means over any states that are degenerate with them. Those within 0.3 eV can differ, since a flatter band nearby can outweigh that state.", "The empty d shell of Cs isn't projected on, so the other atoms' shares take in part of that weight.", "These states are calculated without spin–orbit coupling, which would split Cs 5p and I 5p.", "The remaining notes are on the crystal's structure and ground state.", "The gap of a halide in r²SCAN+rVV10 is typically 25 to 35% too narrow, by our tests.", "With spin–orbit coupling a gap in r²SCAN+rVV10 is usually too narrow, so it needn't be nearer the real one than the gap without."], "caution": "Some of these results are doubtful; see the notes after them.", "structure": {"cell": {"a": 8.775, "b": 15.162, "c": 9.009, "beta": 108.94}, "sites": [["Cs", "2a", 0, 0, 0], ["Cs", "4g", 0, 0.3272, 0], ["K", "4h", 0, 0.165, 0.5], ["Na", "2d", 0, 0.5, 0.5], ["I", "4i", 0.2552, 0, 0.7209], ["I", "8j", 0.2297, 0.3409, 0.7132]], "relaxed_in": "r²SCAN+rVV10", "starting_structure": "a calculated one from the Alexandria database"}, "values": {"filled_shells": {"Cs 5p": {"electrons_per_atom": 6.0, "centre_eV": -7.03, "lower_mark_eV": -7.1, "upper_mark_eV": -7.0}, "K 3p": {"electrons_per_atom": 6.0, "centre_eV": -12.26, "lower_mark_eV": -12.3, "upper_mark_eV": -12.2}, "I 5p": {"electrons_per_atom": 5.7, "centre_eV": -0.52, "lower_mark_eV": -1.1, "upper_mark_eV": -0.2}}, "shares_within_0.3_eV_of_the_valence_band_top_percent": {"I 5p": 98, "the rest": 2}, "shares_within_0.3_eV_of_the_conduction_band_bottom_percent": {"I 5p": 3, "the rest": 97}, "shares_of_the_highest_filled_state_percent": {"I 5p": 98, "the rest": 2}, "shares_of_the_lowest_empty_state_percent": {"the rest": 100}}, "ground_state": {"method": "r²SCAN+rVV10", "program": "our DFT code", "energy_above_hull_meV_per_atom": 40, "magnetic_order": "none"}, "notes_on_the_results": {"notes": ["The highest energy at which Cs 5p holds most of the states is −6.87 eV, and the next band begins 5.50 eV above that. The highest energy at which K 3p holds most of the states is −12.17 eV, and the next band begins 1.30 eV above that.", "The rest of the states lies in shells that aren't named, such as most elements' outer s, or in no orbital, as between the atoms. At the conduction-band bottom it is so large that the named shells are a poor description. Most metals' empty p shells aren't projected on, so their neighbours' counts and shares take in part of that weight."]}, "run_times": {"this_property": ["Our DFT code, r²SCAN+rVV10 single point with density of states (12 atoms, 48 k-points, 448-point k-mesh for the density of states): 87 s on 16 vCPUs (Intel Xeon)."]}}